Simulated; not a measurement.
{"formula": "Pu6P5Cl", "space_group": "C2/m", "property": "Bader charges", "method": {"name": "r²SCAN, with Bader's analysis of the density", "program": "our DFT code", "known_error": "In our tests on over 100 crystals, our DFT code's and VASP's mean charges of an element differed by 0.01 e in the median, and by about 0.3 e at most, in perchlorates, where our DFT code's match a calculation with all the electrons."}, "notes": ["A Bader charge is not an oxidation state: in a salt it's usually smaller, and in an alloy it also counts how the atoms share the space.", "Our own script averages the atoms' charges, and gives any maximum of the density on a bond between two like atoms of a non-metal or metalloid to those atoms.", "Electrons between the atoms, as in an electride, count as an atom's unless the density has a maximum there.", "The values leave out spin–orbit coupling.", "The remaining notes are on the crystal's structure and ground state.", "A partly filled 5f shell has several states in r²SCAN, and a calculation can end in one that is up to 0.1 eV per atom above the lowest, with another gap and another ranking of the magnetic orders. In our tests, r²SCAN's volumes for metals with moments on plutonium ran from 6% too small to 10% too large.", "The ground state's moments on plutonium are the spins alone, without the orbital moments that spin–orbit coupling brings. The real moments on plutonium, and their order, may be quite different, and in many such metals they vanish.", "DFT can miss strong correlation in the 5f bands of plutonium, so the real states at the Fermi level may be quite different.", "r²SCAN can give a metal moments that are too large, or that the real one lacks, and can choose the wrong order."], "caution": "The crystal's structure or ground state is in some doubt; see the notes after the results.", "structure": {"cell": {"a": 7.003, "b": 12.122, "c": 7.075, "beta": 109.36}, "sites": [["Pu", "4i", 0.2447, 0, 0.7568], ["Pu", "8j", 0.2448, 0.1701, 0.2449], ["P", "2a", 0, 0, 0], ["P", "4g", 0, 0.335, 0], ["P", "4h", 0, 0.1661, 0.5], ["Cl", "2d", 0, 0.5, 0.5]], "relaxed_in": "r²SCAN", "starting_structure": "a calculated one from the Alexandria database"}, "values": {"mean_charges_e": {"Pu": 1.52, "P": -1.65, "Cl": -0.89}, "mean_basin_volumes_Å3": {"Pu": 21.2, "P": 26.7, "Cl": 22.8}}, "ground_state": {"method": "r²SCAN", "program": "our DFT code", "energy_above_hull_meV_per_atom": 0, "magnetic_order": "antiferromagnetic", "kind_of_order_is_decided_in_this_method": false}, "notes_on_the_results": {"notes": ["The remaining notes are on the crystal's structure and ground state.", "The magnetic order is undecided, since the lowest states are too close to rank with confidence.", "Spin–orbit coupling takes the ground state's density of states at the Fermi level from 0.86 to 1.05 per eV per atom. So large a change may come from a sharp peak, and is then unreliable."]}, "run_times": {"this_property": ["Our DFT code, r²SCAN single point with Bader charges, with its SCF unconverged (24 atoms, 144 k-points, spin-polarised): 6.6 min on 16 vCPUs (Intel Xeon).", "Our DFT code, r²SCAN single point with Bader charges (24 atoms, 144 k-points, spin-polarised): 7.5 min on 32 vCPUs (AMD EPYC).", "Together these used 5.8 vCPU-hours."]}}